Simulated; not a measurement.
{"formula": "Hg4Te3Se", "space_group": "Pmn2_1", "property": "surface energy and work function", "of": {"face": "(1 0 0)", "terminations": ["Hg2TeSe, with Hg2Te2 at 2.27 Å beneath it as cut", "Hg2Te2, with Hg2TeSe at 2.27 Å beneath it as cut"]}, "method": {"name": "r²SCAN+rVV10 on a slab", "program": "dft", "known_error": "In our r²SCAN tests, work functions were 0.2 eV too low on average and up to 0.7 (37 faces of 16 crystals), and five elements' mean surface energies within 21% of measurement; compounds' are untested."}, "notes": ["The surface stress is rough: in our test on one face of a metal, it went from 0.8 to 1.9 N/m with the mesh and the thickness.", "The cut breaks 5.1 Hg–Te (2.81 to 2.83 Å) and 1.7 Hg–Se (2.68 Å) bonds per nm², for the two new faces together.", "The slab's two sides differ, so its energy and stress are their means, and any pair of numbers is in the order of the terminations.", "The slab is bare and stoichiometric. A learned potential (PET-OMat) chose its cut and starting positions, from which r²SCAN+rVV10 relaxed it, with its middle held. A reconstruction may have been missed, and no other thickness was tried.", "The values leave out spin–orbit coupling."], "caution": "Some of these results are doubtful; see the notes after them.", "values": {"mean_surface_energy_J_per_m2": 0.23, "work_function_eV": null, "mean_tensile_surface_stress_averaged_over_directions_N_per_m": 0.2, "outer_atoms_move_out_from_slab_middle_A": [{"Hg": -0.57, "Te": 0.19, "Se": 0.1}, {"Hg": {"least": -0.7, "greatest": -0.59}, "Te": 0.23}]}, "structure": {"cell": {"a": 9.084, "b": 7.853, "c": 7.461}, "sites": [["Hg", "2a", 0, 0.1489, 0], ["Hg", "2a", 0, 0.8268, 0.4817], ["Hg", "4b", 0.2422, 0.6688, 0.006], ["Te", "2a", 0, 0.1616, 0.6225], ["Te", "4b", 0.2481, 0.3293, 0.1262], ["Se", "2a", 0, 0.8292, 0.1235]], "relaxed_in": "r²SCAN+rVV10", "starting_structure": "a calculated one from the Alexandria database", "slab": {"atoms": 32, "thickness_A": 18.2, "surface_cell": {"a": 7.46, "b": 7.85, "gamma": 90.0}}}, "ground_state": {"method": "r²SCAN+rVV10", "program": "dft", "energy_above_hull_meV_per_atom": 16, "magnetic_order": "none"}, "notes_on_the_results": {"notes": ["The crystal has next to no gap, but the slab has one of 0.42 eV, and its Fermi level is taken at the middle of that. So its levels are unreliable, and aren't given as values.", "The atoms of so soft a crystal can stay where the learned potential left them, with forces under the limit, so the outer atoms' moves are unsure.", "The remaining notes are on the crystal's structure and ground state.", "The ground state's bands, in r²SCAN+rVV10, touch or overlap only slightly, and that functional can close a real gap."]}, "run_times": {"this_property": ["The learned potential PET-OMat, first guess at the structure, which DFT may not use (16 atoms): 8 s on 4 vCPUs (AMD EPYC).", "The learned potential PET-OMat, screening and relaxations of candidate slabs, 3 runs (at most 112 atoms): from 82 s (1 face) to 8.9 min (13 faces) on 16 vCPUs (AMD EPYC), summing to 12 min.", "r²SCAN+rVV10 relaxation in a fixed cell, 5 runs (32 atoms, cell with vacuum, 6 steps): from 54 s (15 k-points) to 2.6 min (25 k-points) on 16 vCPUs (AMD EPYC), summing to 7.4 min.", "r²SCAN+rVV10 single point, 8 runs: from 48 s (16 atoms, 432 k-points) to 1.9 min (32 atoms, 40 k-points, cell with vacuum) on 16 vCPUs (AMD EPYC), summing to 10 min.", "r²SCAN+rVV10 single point with band energies, 5 runs (32 atoms, cell with vacuum): from 90 s (48 k-points, bands at 14 k-points) to 2.0 min (56 k-points, bands at 20 k-points) on 16 vCPUs (AMD EPYC), summing to 8.3 min.", "Together these used 10 vCPU-hours.", "These runs were for 5 cuts of its faces together."]}}